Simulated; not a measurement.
{"formula": "CaZrO3", "space_group": "I4/mcm", "property": "dielectric response", "method": {"name": "r²SCAN perturbation theory, at 0 K", "program": "dft"}, "notes": ["The indices and the reflectance, at normal incidence, hold well below the gap and above the vibrations, and the polarisability is by Clausius and Mossotti's relation. A single permittivity is a mean over directions, and the single index and the reflectance follow from the mean electronic permittivity. The principal indices are listed lowest first, and the birefringence is their spread.", "Tensors have x along a and y in the plane of a and b, and a Born tensor is that of the atom at its site's listed position, with a row for each direction of the field. An element's sites are numbered in the structure's order.", "The listed frequencies are harmonic, at Γ and transverse, with each degenerate set given once, and a negative one is imaginary. Stability away from Γ wasn't calculated.", "The remaining notes are on the crystal's structure and ground state.", "The gap in r²SCAN is typically 20 to 30% too narrow, by our tests."], "structure": {"cell": {"a": 5.657, "c": 8.238}, "sites": [["Ca", "4b", 0, 0.5, 0.25], ["Zr", "4c", 0, 0, 0], ["O", "4a", 0, 0, 0.25], ["O", "8h", 0.1736, 0.6736, 0]], "relaxed_in": "r²SCAN", "starting_structure": "a guess, made by putting other elements into a known structure and scaling its cell"}, "values": {"static_permittivity": null, "electronic_permittivity": 4.27, "ionic_permittivity": null, "refractive_index": 2.07, "principal_refractive_indices": [2.054, 2.054, 2.09], "birefringence": 0.036, "reflectance_below_the_gap": 0.121, "electronic_polarisability_Å3_per_formula_unit": 8.2, "static_permittivity_tensor": null, "electronic_permittivity_tensor": [[4.22, 0, 0], [0, 4.22, 0], [0, 0, 4.37]], "born_charges_e": [{"site": "Ca", "mean": 2.48, "tensor": [[2.33, 0, 0], [0, 2.33, 0], [0, 0, 2.76]]}, {"site": "Zr", "mean": 5.74, "tensor": [[5.67, -0.55, 0], [0.55, 5.67, 0], [0, 0, 5.87]]}, {"site": "O1", "mean": -2.74, "tensor": [[-1.74, 0, 0], [0, -1.74, 0], [0, 0, -4.74]]}, {"site": "O2", "mean": -2.74, "tensor": [[-3.13, 1.27, 0], [1.27, -3.13, 0], [0, 0, -1.95]]}], "infrared_active_frequencies_cm-1": [-82, 156, 203, 222, 249, 327, 512, 594], "permittivity_that_each_adds": null, "other_optical_frequencies_cm-1": [-174, 146, 171, 243, 333, 354, 383, 454, 565, 601, 830], "highest_polar_longitudinal_frequency_cm-1": 807}, "measured": ["Measured on CaZrO3 (orthorhombic perovskite, Pnma): refractive index 2.05 (at 589 nm, least principal value)."], "ground_state": {"method": "r²SCAN", "program": "dft", "energy_above_hull_meV_per_atom": 73, "magnetic_order": "none"}, "notes_on_the_results": {"notes": ["The static permittivity is too unsure to count as a result. A vibration at Γ is imaginary, at 174i cm⁻¹, so in r²SCAN the crystal would distort, unless zero-point motion or heat holds it. The ions' response holds only at a minimum. Moving the atoms along the vibration at 174i cm⁻¹ would lower the space group to C2/c or C2/m, or further, depending on how its components are combined. From the electrons and the real vibrations alone, the static permittivity would be 15.2 in the plane of a and b and 35.9 along c, with a mean of 22.1. That leaves out a polar vibration that came out imaginary or at zero, so a real crystal's value may be far higher for a field along that vibration's dipole.", "The lowest optical vibration's kinetic energy is 89% O and 11% Ca, and the highest one's 100% O.", "By site, the lowest vibration's kinetic energy is 56% O1, 33% O2 and 11% Ca.", "The structure's symmetry forbids piezoelectricity.", "The remaining notes are on the crystal's structure and ground state.", "The crystal lies 73 meV per atom above another structure of this formula, a measured one (COD 1532747) in space group Pnma."], "on_the_method": {"known_error": "In our tests against measurements, in r²SCAN, electronic permittivities under 5, in transition metals' compounds, were typically 10% off (4 crystals)."}}, "run_times": {"this_property": ["r²SCAN DFPT Γ-point phonons, permittivity and Born charges with their ground state (10 atoms, 75 k-points, further k-points of its own for the field's response): 17 s on 16 vCPUs (Intel Xeon)."]}}